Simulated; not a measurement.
{"formula": "MgB2C2", "space_group": "Pnnm", "property": "orbital make-up of the electronic states", "method": {"name": "r²SCAN, with Löwdin's projections of the states", "program": "our DFT code", "known_error": "In our tests on 61 crystals, our DFT code and VASP agreed within 0.05 eV on a centre and 1 point on a share nine times in ten, but another choice of orbitals often changes a share by 10 to 60% of itself, and typically moves a centre by 0.1 eV, or by 0.3 for an early metal's d and 0.7 for a metal's p."}, "notes": ["Our DFT code projects the states on free atoms' orbitals, made orthogonal by Löwdin's method, and our own script averages over energy, so counts and shares are approximate.", "A shell's centre is the mean energy of the middle 80% of its filled states, over all its element's atoms, and its marks are the means around their 10% and 90% points. Its count includes its share of the bonds, so a formally empty shell has one too.", "Energies are from the valence-band top, and states are counted down to −17 eV. A shell may have gaps between its marks, so its centre is a mean and needn't be a level. Weight in a distant band can pull a mark far out, and the centre too.", "The shares of the highest filled and the lowest empty state are means over any states that are degenerate with them. Those within 0.3 eV can differ, since a flatter band nearby can outweigh that state.", "The rest of the states lies in shells that aren't named, such as most elements' outer s, or in no orbital, as between the atoms. Most metals' empty p shells aren't projected on, so their neighbours' counts and shares take in part of that weight.", "The remaining notes are on the crystal's structure and ground state.", "The gap in r²SCAN is typically 20 to 30% too narrow, by our tests."], "values": {"filled_shells": {"B 2p": {"electrons_per_atom": 2.3, "centre_eV": null, "lower_mark_eV": null, "upper_mark_eV": -1.9}, "C 2p": {"electrons_per_atom": 3.6, "centre_eV": -4.08, "lower_mark_eV": -8.3, "upper_mark_eV": -1.1}}, "shares_within_0.3_eV_of_the_valence_band_top_percent": {"C 2p": 77, "B 2p": 19, "the rest": 4}, "shares_within_0.3_eV_of_the_conduction_band_bottom_percent": {"B 2p": 82, "C 2p": 8, "the rest": 10}, "shares_of_the_highest_filled_state_percent": {"C 2p": 79, "B 2p": 18, "the rest": 3}, "shares_of_the_lowest_empty_state_percent": {"B 2p": 88, "C 2p": 4, "the rest": 8}}, "structure": {"cell": {"a": 4.616, "b": 7.204, "c": 2.766}, "sites": [["Mg", "2a", 0, 0, 0], ["B", "4g", 0.3819, 0.23, 0], ["C", "4g", 0.2869, 0.7205, 0]], "relaxed_in": "r²SCAN", "starting_structure": "a calculated one from the Materials Project"}, "ground_state": {"method": "r²SCAN", "program": "our DFT code", "energy_above_hull_meV_per_atom": 0, "magnetic_order": "none"}, "notes_on_the_results": {"notes": ["Part of B 2p lies far down, among the s bands, which pull its lower mark down to −12.9 eV, and can pull its centre too, which comes out at −5.86 eV, so neither is given as a value."]}, "run_times": {"this_property": ["Our DFT code, r²SCAN single point with density of states (10 atoms, 216 k-points, 1,920-point k-mesh for the density of states): 7 s on 16 vCPUs (AMD EPYC)."]}}